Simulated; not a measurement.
{"fragment": "Hf(cyclo[CCHCHCHCH])(NH)Cl", "formula": "HfC5H5NCl", "face": "HfN(100)", "about": "Part of a network of reactions for the thermal atomic layer deposition of HfN on itself. The slab was cut from the crystal at rev-vdW-DF2's lattice (a = 4.529 Å), and is 6.9 Å thick, with its lowest 50% of atoms held and Hf and N outermost. In rev-vdW-DF2 it had the lowest surface energy of 6 endings with the film's own formula, of 6 low-index faces that aren't polar, each in its smallest cell. In rev-vdW-DF2's tests of this slab with Cl, CO and an adatom, a finer k-mesh than the energies' moved an energy of adsorption by up to 0.02 eV (1.1%), a wider cell (where the site was the same) by 0.01 eV (0.6%), and more held layers by 0.07 eV (3.0%), where the percentages are of those energies' mean size. Its low work function can bring the program's warning of density in the vacuum, but 7.5 Å more vacuum moved the energies of NH₃, NH₂ and Br by at most 0.001 eV (0.1% of their binding). Vibrations are taken on a rigid slab, so by the reduced mass the stretch of a bond to one of its N, other than H's, can be a quarter or more too low.", "method": "Plane-wave PAW DFT. rev-vdW-DF2 made the structures and vibrations, from starts that learned potentials proposed, and r²SCAN+rVV10, optB88-vdW and RPBE are single points on those structures. optB88-vdW is close kin to rev-vdW-DF2, so their agreement shows little, and RPBE has no dispersion, so it binds large fragments too weakly. A star marks what is adsorbed. Each fragment is alone in its cell on a clean face, where a film that grows is crowded and rough. Energies are electronic, with no zero-point energy unless they say so. The slab is Hf40N40, with its lowest 40 atoms held, in a cell of 1.03 nm² by 25 Å, with a dipole correction. Its k-mesh is 2×2 shifted for structures and 3×3 for energies, which are extrapolated from a Gaussian smearing of 0.2 eV. Each energy had a search for lower electronic states. rev-vdW-DF2's also tested for a magnet, and the other methods have spin only where it found one. Free molecules and solids were relaxed in rev-vdW-DF2 too, in cells and meshes of their own, and each method has one cutoff for them and the slab. Atoms count as bonded within 1.22 times the sum of their covalent radii plus 0.1 Å, and hollows of different stacking aren't told apart. Wavenumbers are with the slab held still, so by the reduced mass the stretch of a bond to one of its atoms is too low, by up to about half where that atom is much the lighter.", "search": "The learned potential PET-MAD relaxed 112 starts, which were made by docking it at random sites. It then tried 96 changes to the lowest. Another learned potential relaxed 144 more starts. DFT relaxed 2 of the proposed structures.", "known_errors": ["Against 9 binding energies of H, O and small molecules on Ru, Rh and Ir, derived from measurements, the mean absolute error was 0.33 eV (29% of the mean size) in rev-vdW-DF2, 0.49 (43%) in r²SCAN+rVV10, 0.33 (29%) in optB88-vdW and 0.29 (25%) in RPBE. In rev-vdW-DF2, all of them were too strong. RPBE's error is mostly that of NH₃ and two alkanes, which it binds too weakly or not at all. In rev-vdW-DF2, 7 differences between them of over 0.2 eV (0.61 on average) were 25% off, and 100% had the right sign. So rev-vdW-DF2 missed our pass mark (0.2 eV and 25%, with differences under 50% off and 85% right in sign). Trends between faces are barely tested. No measured case had a halogen, a precursor or a large ligand, or was on Mo or a compound.", "In all 26 whole reactions that were checked against tabulated enthalpies (of metal halides, carbonyls and RuO₄), all four methods put the way from the gaseous precursor to the film too far uphill, by a mean 1.6 to 1.9 eV a molecule (47% to 57% of the mean size). Their spread doesn't show this error, and how it's shared among the steps is unknown.", "A random 75 early fragments were searched again, about three times as hard and from another seed. In rev-vdW-DF2 that found a state over 0.1 eV lower (3% of a mean formation energy) in 6 of them, by at most 0.8 eV. The larger ones among them had had about 50 to 65 starts on PET-MAD, where later ones have 112."], "first_starts_that_became_something_else_on_PET-MAD": {"HfH(cyclo[CCHCCHCH])(NH)Cl*": 1}, "formation_energy_eV": {"reaction": "Hf(solid) + 5 CH4(g) + HCl(g) + NH3(g) → Hf(cyclo[CCHCHCHCH])(NH)Cl* + 9.5 H2(g)", "rev-vdW-DF2": 0.26, "r²SCAN+rVV10": 0.28, "optB88-vdW": -0.14, "RPBE": 2.45, "range": "2.59 eV, 331% of their mean size (0.42 eV without RPBE)", "signs": "differ"}, "in_rev-vdW-DF2": {"bonded": "Hf to 4 Hf and 1 N; C to 1 Hf; Cl to 1 Hf; N to 1 Hf", "bonds_to_the_slab_Å": {"Hf1–N(s)": [2.17], "Hf1–Hf(s)": [3.06, 3.23, 3.27, 3.44], "C2–Hf(s)": [2.32], "Cl11–Hf(s)": [2.67], "N12–Hf(s)": [2.11]}, "own_bonds_Å": {"Hf1–C2": 2.34, "Hf1–C3": 2.43, "C2–C3": 1.44, "Hf1–C5": 2.56, "C3–C5": 1.42, "Hf1–C7": 2.55, "C5–C7": 1.42, "Hf1–C9": 2.42, "C2–C9": 1.46, "C7–C9": 1.42, "Hf1–Cl11": 2.51, "Hf1–N12": 1.99}, "bader_charge_e": -1.03, "bader_charges_e": {"Hf1": 1.99, "C2": -0.56, "C3": -0.16, "C5": -0.16, "C7": -0.16, "C9": -0.25, "Cl11": -0.73, "N12": -1.42}, "work_function_eV": {"clean": 2.87, "with_it": 3.24}, "d_band_centre_of_the_bonded_atoms_when_clean_eV": 1.44, "largest_move_of_a_slab_atom_Å": 0.22, "wavenumbers_cm-1": "51 72 82 95 143 163 173 183 223 253 275 313 375 436 491 598 603 643 667 758 781 829 836 838 870 984 1013 1039 1091 1132 1244 1319 1375 1396 3008 3102 3114 3128 3431", "poses_and_their_eV_above_it_on_the_structures_mesh": [["Hf to 4 Hf and 1 N; C to 1 Hf; Cl to 1 Hf; N to 1 Hf", 0.0], ["Hf to 4 Hf and 1 N; C to 1 Hf (×2); Cl to 1 Hf; N to 1 Hf", 0.41]], "structure_Å": "Hf1 0.00 0.00 2.25; C2 -2.32 0.35 2.32; C3 -1.81 1.12 3.43; H4 -1.76 2.21 3.45; C5 -1.30 0.27 4.45; H6 -0.84 0.59 5.38; C7 -1.49 -1.07 4.03; H8 -1.21 -1.96 4.59; C9 -2.13 -1.03 2.76; H10 -2.51 -1.92 2.24; Cl11 2.00 -1.47 2.61; N12 0.85 1.80 2.18; H13 0.88 2.59 2.83; Hf(s) 0.90 1.94 0.07; Hf(s) 1.93 -1.20 -0.05; Hf(s) -2.26 0.88 0.06; Hf(s) -1.19 -2.21 -0.10; N(s) -0.14 -0.14 0.09"}, "run_times": ["a search for a fragment's poses with the learned potential PET-MAD (93 atoms): 759 s on 16 vCPUs (AMD EPYC).", "relaxations with a learned potential, and not DFT (93 atoms): 31 s on one shared H100.", "rev-vdW-DF2 relaxation of a slab, 3 runs (80 to 93 atoms): 41 to 361 s each on 16 vCPUs (AMD EPYC).", "rev-vdW-DF2 single point on a slab, with a search for lower electronic states, 3 runs (80 to 93 atoms): 50 to 819 s each on 16 vCPUs (AMD EPYC, Intel Xeon).", "r²SCAN+rVV10 single point on a slab, with a search for lower electronic states, 2 runs (80 to 93 atoms): 185 to 252 s each on 16 vCPUs (AMD EPYC).", "optB88-vdW single point on a slab, with a search for lower electronic states, 2 runs (80 to 93 atoms): 68 to 313 s each on 16 vCPUs (AMD EPYC, Intel Xeon).", "RPBE single point on a slab, with a search for lower electronic states, 2 runs (80 to 93 atoms): 60 to 74 s each on 16 vCPUs (AMD EPYC).", "rev-vdW-DF2 force constants of an adsorbate by finite differences in the DFT code, 3 runs (93 atoms): 664 to 1,606 s each on 16 vCPUs (Intel Xeon)."]}